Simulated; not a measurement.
{"formula": "PbYb2S4", "space_group": "Pnma", "property": "magnetic moments under pressure", "method": {"name": "r²SCAN+rVV10, from cells of slightly less and more volume with the shape and atoms relaxed, at 0 K", "program": "dft", "known_error": "In our tests of r²SCAN on three strongly magnetic metals, the net moment's fall with pressure was within 12% of the measured one in two of them, but three times too small in YFe₂, and in 29 crystals whose d ln m/d ln V was 1 or more, another meta-GGA found no magnetic order in half, and typically differed by a factor of two in the rest."}, "notes": ["The values leave out spin–orbit coupling.", "The remaining notes are on the crystal's structure and ground state.", "r²SCAN binds trivalent Yb too weakly, by about 0.6 eV for each Yb atom beyond its usual error, and divalent YbCl₂ by 0.4, in our tests against measurement. It also puts Yb's filled 4f levels too high, which narrows the gap of a compound of divalent Yb or closes it.", "r²SCAN+rVV10 can give a metal moments that are too large, or that the real one lacks, and can choose the wrong order."], "caution": "Some of these results are doubtful; see the notes after them.", "values": {"log_moment_slope_with_log_volume": null, "hydrostatic_bulk_modulus_GPa": null}, "structure": {"cell": {"a": 11.668, "b": 4.196, "c": 13.86}, "sites": [["Pb", "4c", 0.2464, 0.25, 0.1426], ["Yb", "4c", 0.0459, 0.25, 0.8863], ["Yb", "4c", 0.155, 0.25, 0.3847], ["S", "4c", 0.0066, 0.25, 0.5316], ["S", "4c", 0.0306, 0.25, 0.2179], ["S", "4c", 0.2425, 0.25, 0.7906], ["S", "4c", 0.3518, 0.25, 0.5004]], "relaxed_in": "r²SCAN+rVV10", "starting_structure": "a calculated one from the Materials Project"}, "ground_state": {"method": "r²SCAN+rVV10", "program": "dft", "energy_above_hull_meV_per_atom": 93, "magnetic_order": "ferromagnetic", "kind_of_order_is_decided_in_this_method": false}, "notes_on_the_results": {"notes": ["Under pressure the cell's shape doesn't follow smoothly, so the numbers that follow may be far off, and don't count as results. With 2% less and more volume (steps of 0.02 in ln V), and the shape and atoms relaxed, in the same magnetic order, the pressure changes by +1.03 and −0.94 GPa, which is a bulk modulus of 49.3 GPa. Each 1% of volume changes a by 0.51%, b by 0.20% and c by 0.28%. The integral of the spin density's size, which is 0.12 μB per atom, changes by +0.30% when squeezed and by +0.13% when stretched, so d ln m/d ln V is −0.04. The net moment doesn't change.", "Its elastic constants didn't settle whether the structure is mechanically stable, and these results are for it with its symmetry kept.", "The remaining notes are on the crystal's structure and ground state.", "Another structure of this formula, one from the Materials Project in space group Pnma too but with its atoms arranged differently, lies 46 meV per atom below the crystal.", "The magnetic order is undecided, since the lowest states are too close to rank with confidence.", "With an open 4f shell on Yb, the crystal may really have a gap: in our tests r²SCAN left none in NaYbS₂, to which HSE06 gave 2.2 eV."]}, "run_times": {"this_property": ["r²SCAN+rVV10 relaxation in a fixed cell, with its SCF unconverged, 4 runs (28 atoms, 144 k-points, spin-polarised): 11 to 16 min each on 16 vCPUs (Intel Xeon), summing to 52 min.", "r²SCAN+rVV10 relaxation in a fixed cell, 4 runs (28 atoms, 144 k-points, spin-polarised): from 54 min (4 steps) to 79 min (6 steps) on 32 vCPUs (Intel Xeon), summing to 4.7 h.", "r²SCAN+rVV10 relaxation in a fixed cell, 4 runs (28 atoms, 144 k-points, spin-polarised): from 11 min (5 steps) to 38 min (6 steps) on 16 vCPUs, summing to 72 min.", "Together these used 183 vCPU-hours."]}}